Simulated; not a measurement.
{"formula": "La2MnTaN5", "space_group": "Cmc2_1", "property": "relaxed structure and formation energy", "method": {"name": "r²SCAN", "program": "dft", "known_error": "On magnetic metals in our tests, it missed measured formation enthalpies by 0.08 eV per atom and volumes by 2% on average. Its competing phases and elements may have used any of our builds. Put on one zero, their energies agreed within 0.13 meV per atom in nine of ten, but about one magnetic run in fifty ended in another state."}, "notes": ["A learned potential took the relaxation's first steps, and DFT finished it. No distortion of lower symmetry was looked for, except any that an order of spins or orbitals brings, so the crystal may be unstable against one.", "The values with spin–orbit coupling rest on a further run, with no atom moved and the spins started along c. All the others leave it out.", "The hull is built from a list of measured and predicted phases of these elements, in the same method. Most of those were relaxed by a learned potential and then loosely by DFT, which in a few left the potential's cell as it was.", "In our tests the cohesive energies of 22 transition metals missed by 0.4 eV per atom on average, and a compound carries its elements' errors in proportion.", "The states at the Fermi level are averaged over about 0.1 eV.", "A label such as La1 counts that element's sites, in the structure's order.", "Our list of phases has no other structure of this formula, so none was compared.", "r²SCAN can give a metal moments that are too large, or that the real one lacks, and can choose the wrong order."], "caution": "Some of these results are doubtful; see the notes after them.", "structure": {"cell": {"a": 3.336, "b": 14.263, "c": 10.407}, "sites": [["La", "4a", 0, 0.1159, 0], ["La", "4a", 0, 0.1309, 0.3666], ["Mn", "4a", 0, 0.4481, 0.2478], ["Ta", "4a", 0, 0.2064, 0.6632], ["N", "4a", 0, 0.0409, 0.677], ["N", "4a", 0, 0.2967, 0.0365], ["N", "4a", 0, 0.3224, 0.3018], ["N", "4a", 0, 0.3386, 0.6825], ["N", "4a", 0, 0.5008, 0.4017]], "relaxed_in": "r²SCAN", "before_relaxation": {"source": "a calculated one from the Alexandria database", "space_group": "Cmc2_1", "cell": {"a": 3.312, "b": 14.396, "c": 10.356}, "sites": [["La", "4a", 0, 0.1202, 0], ["La", "4a", 0, 0.1305, 0.3668], ["Mn", "4a", 0, 0.449, 0.2472], ["Ta", "4a", 0, 0.2043, 0.6683], ["N", "4a", 0, 0.0383, 0.6774], ["N", "4a", 0, 0.2997, 0.0368], ["N", "4a", 0, 0.3214, 0.3067], ["N", "4a", 0, 0.3372, 0.6841], ["N", "4a", 0, 0.4983, 0.4012]]}}, "values": {"formation_energy_eV_per_atom": -1.247, "energy_above_hull_meV_per_atom": 81, "cohesive_energy_eV_per_atom": 6.02, "band_gap_eV": 0.0, "states_at_fermi_level_per_eV_per_atom": 0.1, "unenhanced_sommerfeld_coefficient_mJ_per_K2_per_mol_of_atoms": 0.23, "density_g_per_cm3": 7.83, "volume_Å3_per_atom": 13.75, "magnetic_order": "ferrimagnetic", "kind_of_order_is_decided_in_this_method": false, "net_moment_μB_per_formula_unit": 0.25, "formation_energy_with_spin_orbit_eV_per_atom": -1.246, "band_gap_with_spin_orbit_eV": 0.0, "states_at_fermi_level_with_spin_orbit_per_eV_per_atom": 0.1, "dimensions_of_bonding": 3, "is_polar": true, "nearest_neighbours_Å": {"Mn–N": 1.77, "Ta–N": 1.9, "La–N": 2.52}, "neighbours": {"La1": "8 N at 2.57 to 2.90 Å, 2 Mn at 3.24 Å, 4 La (2 at 3.34, 1 at 3.78 and 1 at 3.82 Å) and 3 Ta (2 at 3.48 and 1 at 3.74 Å) [1 more N at 3.53 Å]", "La2": "9 N at 2.52 to 3.48 Å, 3 Ta (1 at 3.27 and 2 at 3.56 Å), 2 Mn at 3.33 Å and 4 La (2 at 3.34, 1 at 3.78 and 1 at 3.82 Å) [1 more N at 4.17 Å]", "Mn": "4 N (1 at 1.77, 2 at 1.83 and 1 at 1.88 Å), 2 Ta at 2.90 Å, 4 La (2 at 3.24 and 2 at 3.33 Å) and 2 Mn at 3.34 Å", "Ta": "6 N (1 at 1.90 and 5 at 2.13 to 2.37 Å), 2 Mn at 2.90 Å, 6 La at 3.27 to 3.74 Å and 2 Ta at 3.34 Å [TaN₆ octahedron, uneven bonds, angles 77 to 103°]", "N1": "2 Mn at 1.83 Å (131° apart), 1 Ta at 2.37 Å and 2 La at 2.90 and 3.15 Å", "N2": "2 Ta at 2.13 Å (103° apart) and 3 La (1 at 2.61 and 2 at 2.64 Å)", "N3": "1 Mn at 1.88 Å, 2 Ta at 2.24 Å and 3 La (2 at 2.79 and 1 at 2.81 Å)", "N4": "1 Ta at 1.90 Å and 4 La (2 at 2.58 and 2 at 2.61 Å)", "N5": "1 Mn at 1.77 Å and 4 La (2 at 2.52 and 2 at 2.57 Å)"}, "lowest_mixture_of_other_formulas": [{"formula": "La3Ta2N6", "space_group": "I4/mmm", "share_of_atoms": 0.611, "formation_energy_eV_per_atom": -1.643, "structure_is_from": "the Materials Project"}, {"formula": "La2MnN4", "space_group": "Pnma", "share_of_atoms": 0.194, "formation_energy_eV_per_atom": -1.161, "structure_is_from": "Alexandria"}, {"formula": "MnN", "space_group": "Fm-3m", "share_of_atoms": 0.167, "formation_energy_eV_per_atom": -0.587, "structure_is_from": "the Materials Project"}, {"formula": "N2", "space_group": "Pa-3", "share_of_atoms": 0.028, "formation_energy_eV_per_atom": -0.016, "structure_is_from": "the Materials Project"}], "energy_above_that_mixture_meV_per_atom": 81}, "notes_on_the_results": {"notes": ["Another order lies about as low in the rougher runs, and the net moment is small, so the kind of order isn't decided.", "Through its 8 N, La1 shares faces with 4 La, edges with 2 La, 2 Mn and 3 Ta, and corners with 4 La, 2 Mn and 3 Ta. Through its 9 N, La2 shares faces with 4 La and 1 Ta, edges with 2 La, 2 Mn and 2 Ta, and corners with 6 La, 3 Mn and 3 Ta. Through its 4 N, Mn shares edges with 4 La and 2 Ta, and corners with 5 La and 2 Mn (Mn–N–Mn 131°). Through its 6 N, Ta shares a face with 1 La, edges with 5 La, 2 Mn and 2 Ta, and corners with 6 La.", "The formation energy is relative to double hcp La, antiferromagnetic δ-Mn (lower in r²SCAN than its usual form), bcc Ta and N₂ molecules.", "In its magnetic order, a distortion shifts atoms by up to 0.09 Å, which is averaged out in the structure that is given. Before that averaging, half of Mn has 4 N at 1.79 to 1.89 Å and half has 4 N at 1.75 to 1.86 Å.", "It has no gap, as the valence and conduction bands overlap, by at least 0.36 eV.", "With spin–orbit coupling it has no gap, as the valence and conduction bands, of both spins together, overlap by at least 0.33 eV. Without it there is none, as they overlap by at least 0.34 eV. The two overlaps come from different k-points, so a change in them needn't all be the coupling's.", "Its bands, in r²SCAN, touch or overlap only slightly, and that functional can close a real gap."]}, "run_times": {"relaxation_and_ground_state": ["The learned potential PET-OMat, first guess at the structure, which DFT may not use (18 atoms): 9 s on 4 vCPUs (Intel Xeon).", "r²SCAN single point, 2 runs (18 atoms): 32 s (180 k-points, light settings) and 33 s (81 k-points, spin-polarised) on 4 vCPUs (Intel Xeon).", "r²SCAN single point, 25 runs (spin-polarised): from 14 s (18 atoms, 180 k-points, light settings) to 7.4 min (72 atoms, 144 k-points) on 16 vCPUs, summing to 38 min.", "r²SCAN relaxation, 4 runs (spin-polarised): from 67 s (18 atoms, 180 k-points, 9 steps) to 7.1 min (72 atoms, 54 k-points, 6 steps) on 16 vCPUs (AMD EPYC), summing to 17 min.", "r²SCAN single point with band energies, 3 runs (72 atoms, 144 k-points, spin-polarised): from 7.7 min (bands at 10 k-points) to 12 min (bands at 103 k-points) on 16 vCPUs (AMD EPYC), summing to 29 min.", "r²SCAN single point with density of states (72 atoms, 24 k-points, 192-point k-mesh for the density of states, spin-polarised): 3.9 min on 16 vCPUs (AMD EPYC).", "r²SCAN+SOC single point with density of states (72 atoms, 24 k-points, 192-point k-mesh for the density of states): 14 min on 16 vCPUs (AMD EPYC).", "r²SCAN+SOC single point with band energies (72 atoms, 24 k-points, bands at 12 k-points): 6.1 min on 16 vCPUs (AMD EPYC).", "Together these used 29 vCPU-hours."]}}